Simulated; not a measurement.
{"formula": "TiNiRhSn", "space_group": "I-4m2", "property": "magnetic ground state among collinear orders", "method": {"name": "r²SCAN", "program": "dft", "known_error": "On metals of V to Ni other than oxides and halides in our tests, it told rightly whether a magnet has a net moment or is an antiferromagnet in 82 of 96, made strong magnets' net moments 14% too large on average, and gave moments to 13 of 22 that have no magnetic order. Its competing phases and elements may have used any of our builds. Put on one zero, their energies agreed within 0.13 meV per atom in nine of ten, but about one magnetic run in fifty ended in another state."}, "notes": ["The moments are spins alone, and a site's is that within a sphere whose radius is about 0.4 of its atom's shortest bond.", "The values with spin–orbit coupling rest on a further run, with no atom moved and the spins started along c. All the others leave it out.", "Moments that are too large can reverse the polarisation's sign, as they do in iron.", "In our tests r²SCAN made most magnetic metals' net moments too large, a few by over half. A weak moment can be several times too large, and even a large one may not be real."], "caution": "Some of these results are doubtful; see the notes after them.", "structure": {"cell": {"a": 4.121, "c": 7.038}, "sites": [["Ti", "2a", 0, 0, 0], ["Ni", "2c", 0, 0.5, 0.25], ["Rh", "2d", 0, 0.5, 0.75], ["Sn", "2b", 0, 0, 0.5]], "relaxed_in": "r²SCAN", "starting_structure": "a calculated one from the Alexandria database"}, "values": {"magnetic_order": "ferromagnetic", "kind_of_order_is_decided_in_this_method": true, "net_moment_μB_per_formula_unit": 1.02, "magnetisation_T": 0.2, "site_moments_μB": {"Ti": 0.22, "Ni": 0.57, "Rh": 0.2}, "spin_polarisation_at_fermi_level_percent": -27, "with_spin_orbit": {"sizes_of_spin_moments_μB": {"Ti": 0.22, "Ni": 0.57, "Rh": 0.2}, "net_spin_moment_μB_per_formula_unit": 1.02}, "without_it_on_the_same_k_points": {"sizes_of_spin_moments_μB": {"Ti": 0.22, "Ni": 0.57, "Rh": 0.2}, "net_spin_moment_μB_per_formula_unit": 1.02}, "list_of_orders": [{"order": "parallel spins", "energy_meV_per_magnetic_atom": 0}, {"order": "spins opposed in all of the Ni–Ni pairs at 4.12 Å, half at 4.57 Å and none at 5.83 Å (no moment on Ti)", "energy_meV_per_magnetic_atom": 37}, {"order": "spins opposed in half of the Ni–Ni pairs at 4.12 Å, half at 4.57 Å and half at 5.83 Å (0.1 μB on Ti)", "energy_meV_per_magnetic_atom": 43}, {"order": "spins opposed in half of the Ni–Ni pairs at 4.12 Å, half at 4.57 Å and all at 5.83 Å (0.1 μB on Ti)", "energy_meV_per_magnetic_atom": 54}]}, "ground_state": {"method": "r²SCAN", "program": "dft", "energy_above_hull_meV_per_atom": 68}, "notes_on_the_results": {"notes": ["By their coarse meshes of k-points, the list's energies can be several meV off.", "The polarisation is averaged over about 0.1 eV, and is negative since it favours the minority spin.", "This is the lowest state found from 11 collinear starts. The list's distances and energies, per Ni, are from rougher runs with fewer k-points, on the structure relaxed from parallel spins. With the two compared states relaxed and with the full k-points, the best other state lies 38 meV per Ni higher. The list leaves out further states, from +57 up."]}}